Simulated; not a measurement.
{"formula": "C8H12ClCu", "space_group": "P-1", "property": "electric field gradients and quadrupole couplings", "method": {"name": "r²SCAN+rVV10", "program": "dft", "known_error": "In our tests on 74 crystals, 83 quadrupole couplings of various elements lay typically 10% from the measured ones, and within 25% four times in five, though small ones can be far off."}, "notes": ["The gradients are for atoms at rest. Vzz is the tensor's principal value of largest size. A coupling is the size of eQVzz/h, for the isotope's tabulated quadrupole moment Q (Stone, IAEA, INDC(NDS)-0833, 2021). A site's number counts its element's sites in the structure's order.", "Our tests had no ²H. Where water or a CH₃, NH₃ or NH₄ group turns, a measured coupling is an average, and can be far smaller.", "The remaining notes are on the crystal's structure and ground state.", "r²SCAN binds monovalent Cu in halides too weakly against divalent Cu and the metal, by 0.3 to 0.5 eV for each Cu atom in our tests against measurement. So it makes the real CuCl, CuBr and CuI unstable, and halides with less Cu too stable.", "r²SCAN+rVV10 puts Cu's and Ag's filled d levels too high, so such a compound's gap is typically 0.6 to 1.1 eV too narrow, and can close."], "caution": "Some of these results are doubtful; see the notes after them.", "structure": {"cell": {"a": 5.161, "b": 7.511, "c": 10.692, "alpha": 82.21, "beta": 87.88, "gamma": 81.47}, "sites": [["Cu", "2i", 0.2348, 0.4356, 0.077], ["C", "2i", 0.0763, 0.8687, 0.6585], ["C", "2i", 0.2023, 0.7273, 0.5728], ["C", "2i", 0.2163, 0.5267, 0.6286], ["C", "2i", 0.256, 0.9967, 0.6973], ["C", "2i", 0.4021, 0.9242, 0.8213], ["C", "2i", 0.4622, 0.4492, 0.7062], ["C", "2i", 0.4823, 0.4224, 0.2104], ["C", "2i", 0.4964, 0.2688, 0.1759], ["H", "2i", -0.0063, 0.7989, 0.744], ["H", "2i", 0.0911, 0.0485, 0.3908], ["H", "2i", 0.0429, 0.5092, 0.6886], ["H", "2i", 0.0892, 0.7476, 0.4862], ["H", "2i", 0.1404, 0.1272, 0.7112], ["H", "2i", 0.2116, 0.4428, 0.5528], ["H", "2i", 0.2668, 0.9398, 0.9016], ["H", "2i", 0.3679, 0.5762, 0.3569], ["H", "2i", 0.3997, 0.7549, 0.5429], ["H", "2i", 0.3983, 0.0244, 0.621], ["H", "2i", 0.4374, 0.3186, 0.7604], ["H", "2i", 0.4399, -0.0025, 0.1662], ["Cl", "2i", 0.026, 0.2927, 0.9471]], "relaxed_in": "r²SCAN+rVV10", "starting_structure": "a measured one from the Crystallography Open Database"}, "values": {"sites": {"Cu": {"Vzz_1e21_V_per_m2": -4.93, "asymmetry": 0.44, "Vzz_axis": "at 19° to its shortest bond (to C)", "isotope": "63Cu", "quadrupole_coupling_size_MHz": 26.2, "highest_NQR_line_MHz": 13.5}, "C1": {"Vzz_1e21_V_per_m2": -0.79, "asymmetry": 0.77}, "C2": {"Vzz_1e21_V_per_m2": -0.64, "asymmetry": 0.5}, "C3": {"Vzz_1e21_V_per_m2": 0.77, "asymmetry": 0.96}, "C4": {"Vzz_1e21_V_per_m2": -0.78, "asymmetry": 0.94}, "C5": {"Vzz_1e21_V_per_m2": 1.59, "asymmetry": 0.51}, "C6": {"Vzz_1e21_V_per_m2": 1.46, "asymmetry": 0.53}, "C7": {"Vzz_1e21_V_per_m2": -3.0, "asymmetry": 0.1}, "C8": {"Vzz_1e21_V_per_m2": -3.16, "asymmetry": 0.14}, "H1": {"Vzz_1e21_V_per_m2": 2.7, "asymmetry": 0.03, "isotope": "2H", "quadrupole_coupling_size_MHz": 0.187, "highest_NQR_line_MHz": 0.141}, "H2": {"Vzz_1e21_V_per_m2": 2.77, "asymmetry": 0.04, "isotope": "2H", "quadrupole_coupling_size_MHz": 0.191, "highest_NQR_line_MHz": 0.145}, "H3": {"Vzz_1e21_V_per_m2": 2.7, "asymmetry": 0.01, "isotope": "2H", "quadrupole_coupling_size_MHz": 0.187, "highest_NQR_line_MHz": 0.141}, "H4": {"Vzz_1e21_V_per_m2": 2.75, "asymmetry": 0.03, "isotope": "2H", "quadrupole_coupling_size_MHz": 0.19, "highest_NQR_line_MHz": 0.144}, "H5": {"Vzz_1e21_V_per_m2": 2.72, "asymmetry": 0.03, "isotope": "2H", "quadrupole_coupling_size_MHz": 0.188, "highest_NQR_line_MHz": 0.142}, "H6": {"Vzz_1e21_V_per_m2": 2.74, "asymmetry": 0.03, "isotope": "2H", "quadrupole_coupling_size_MHz": 0.189, "highest_NQR_line_MHz": 0.143}, "H7": {"Vzz_1e21_V_per_m2": 2.67, "asymmetry": 0.03, "isotope": "2H", "quadrupole_coupling_size_MHz": 0.184, "highest_NQR_line_MHz": 0.14}, "H8": {"Vzz_1e21_V_per_m2": 2.73, "asymmetry": 0.04, "isotope": "2H", "quadrupole_coupling_size_MHz": 0.188, "highest_NQR_line_MHz": 0.143}, "H9": {"Vzz_1e21_V_per_m2": 2.71, "asymmetry": 0.03, "isotope": "2H", "quadrupole_coupling_size_MHz": 0.187, "highest_NQR_line_MHz": 0.142}, "H10": {"Vzz_1e21_V_per_m2": 2.73, "asymmetry": 0.03, "isotope": "2H", "quadrupole_coupling_size_MHz": 0.189, "highest_NQR_line_MHz": 0.143}, "H11": {"Vzz_1e21_V_per_m2": 2.75, "asymmetry": 0.04, "isotope": "2H", "quadrupole_coupling_size_MHz": 0.19, "highest_NQR_line_MHz": 0.144}, "H12": {"Vzz_1e21_V_per_m2": 2.73, "asymmetry": 0.04, "isotope": "2H", "quadrupole_coupling_size_MHz": 0.188, "highest_NQR_line_MHz": 0.143}, "Cl": {"Vzz_1e21_V_per_m2": -8.66, "asymmetry": 0.16, "isotope": "35Cl", "quadrupole_coupling_size_MHz": 17.1, "highest_NQR_line_MHz": 8.59}}}, "ground_state": {"method": "r²SCAN+rVV10", "program": "dft", "energy_above_hull_meV_per_atom": 144, "magnetic_order": "none"}, "notes_on_the_results": {"notes": ["By Löwdin's projections, Cu's d orbitals hold 9.64 electrons, and dxy + dx²−y² − (dxz + dyz)/2 − dz² is +0.14, with z along the axis of Vzz. These counts move charge from anions to cations, so they compare only between sites with like neighbours, and to about 0.03 electron. A positive imbalance makes Vzz more positive, but uneven p orbitals, which aren't counted, often outweigh it.", "Where the asymmetry is near 1, Vzz's sign and axis say little.", "The remaining notes are on the crystal's structure and ground state.", "Its volume ends 6% smaller than in the measured structure from which it began. The calculation leaves out thermal and zero-point expansion."]}, "run_times": {"this_property": ["r²SCAN+rVV10 single point with electric field gradients (44 atoms, 105 k-points): 16 s on 16 vCPUs (AMD EPYC).", "r²SCAN+rVV10 single point (44 atoms, 105 k-points): 32 s on 16 vCPUs (AMD EPYC).", "Together these used 13 vCPU-minutes."]}}